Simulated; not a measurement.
{"material": "amorphous Ta₄₈Si₂₃Hf₂₀Al₉ oxide", "family": "amorphous high-κ oxides", "design": {"base": "Ta", "second": "Si", "second_percent": 23, "third": "Hf", "third_percent": 20, "fourth": "Al", "fourth_percent": 9, "nitrogen": 0}, "nominal_atomic_percent": {"Al": 2.82, "Hf": 6.26, "O": 68.7, "Si": 7.2, "Ta": 15.02}, "method": "One cell of this glass, which learned potentials quenched from the melt and DFT then relaxed. One cell's values scatter about the glass's. Springs kept the hot anions from pairing. So fast a quench leaves more disorder than a real glass has, and the composition may really crystallise or unmix. VASP then calculated the cells in r²SCAN+rVV10 at one k-point, without spin. A cell counts as relaxed if no force is over 0.15 eV/Å. A learned potential proposes how the ions follow a strain or a field, and directions in which it slides are pinned. That can leave one cell's modulus a fifth too high. The moduli are Voigt's averages, an upper bound. Neighbours are counted within 1.32 times the cation's usual distance to its three nearest anions, and their means are over the cations. The mean bond length averages each kind of bond's median. The formation energy is from the elements' crystals and molecules, whose runs had their own cutoff and k-meshes, with no correction. The electrons' responses are plain r²SCAN's. The spectrum is of independent electrons on a finer mesh, with the empty bands raised by HSE06's shift. Tauc's line is fitted where α is 30,000 to 200,000 per cm, and no gap is given where it ends well below the cells' lowest transitions. The index is at 633 nm, from ε∞ in a finite field, with that spectrum's dispersion.", "check_against_measurements": {"summary": "Against measurements on dense films and bulk glasses of oxides and oxynitrides, this method's mean error, and its root-mean-square error in a change, were: density 1% low and 5% (45 cases); Young's modulus 18% low and 21% (29 cases); index 1% high and 3% (34 cases); dielectric constant κ 3% low and 37% (76 cases); Tauc gap 13% low and 23% (31 cases, and 1 with no value). Over amorphous materials of all sorts, they were 1% high and 2% for 50 bond lengths, and 1% high and 13% for 53 coordination numbers. No formation energy or thermal conductivity was compared.", "properties": {"density": {"bar": "met", "least_change_taken_as_resolved": "12%"}, "Young's modulus": {"bar": "missed, with an error in a change of 21% (23% among films), against a bar of 11% and 64% for predicting no change", "least_change_taken_as_resolved": "26%"}, "refractive index": {"bar": "missed, with an error in a change of 4.1% among films, against a bar of 3.5% and 19% for predicting no change", "least_change_taken_as_resolved": "7%"}, "dielectric constant κ": {"bar": "missed, with an error in a change of 37% (45% among films), against a bar of 15% and 90% for predicting no change", "least_change_taken_as_resolved": "57%"}, "Tauc gap": {"bar": "missed, with an error in a change of 23%, against a bar of 9% and 39% for predicting no change", "least_change_taken_as_resolved": "26%"}, "mean bond length": {"bar": "missed, with an error in a change of 2.7% among films, against a bar of 2% and 22% for predicting no change", "least_change_taken_as_resolved": "4%"}, "mean coordination number": {"bar": "missed, with an error in a change of 13% (15% among films), against a bar of 10% and 69% for predicting no change", "least_change_taken_as_resolved": "17%"}}}, "atoms_in_the_cell": {"Al": 3, "Hf": 6, "O": 68, "Si": 7, "Ta": 15}, "density_g_per_cm3": 6.41, "youngs_modulus_gpa": 75.147, "mean_coordination": 5.161, "mean_bond_length_angstrom": 1.911, "formation_energy_ev_per_atom": -3.128, "static_dielectric_constant": 11.545, "refractive_index": 1.912, "tauc_gap_ev": 5.101, "bulk_modulus_gpa": 44.031, "shear_modulus_gpa": 30.911, "electronic_dielectric_constant": 3.544, "hse06_gap_between_levels_at_gamma_ev": 5.002, "failures": [], "structure_from_the_learned_potential": {"cubic_cell_side_angstrom": 11.181, "positions_angstrom": {"Al": [[4.897, 10.925, 3.387], [10.838, 3.834, 3.497], [0.787, 5.711, 7.253]], "Hf": [[3.952, 1.404, 0.789], [9.928, 1.85, 0.037], [3.617, 6.63, 8.768], [7.133, 7.245, 9.361], [5.937, 5.003, 4.196], [6.606, 10.569, 6.212]], "O": [[6.258, 0.03, 4.408], [1.536, 5.561, 5.688], [5.384, 7.48, 8.616], [0.18, 2.121, 9.777], [11.102, 8.357, 3.23], [5.874, 2.016, 0.472], [0.27, 5.54, 3.029], [10.704, 0.162, 0.916], [6.433, 3.396, 3.123], [9.749, 4.537, 4.915], [10.467, 3.613, 1.664], [10.508, 2.184, 4.137], [7.999, 7.012, 7.42], [2.397, 10.331, 8.408], [6.103, 8.748, 2.296], [9.165, 6.104, 1.574], [1.506, 6.86, 8.432], [7.218, 7.255, 0.186], [8.762, 8.667, 9.3], [7.625, 10.069, 0.487], [8.847, 4.127, 7.777], [5.132, 10.838, 1.565], [3.877, 4.537, 4.306], [3.616, 3.11, 10.517], [0.527, 7.016, 0.874], [6.725, 6.215, 2.599], [3.54, 4.682, 8.246], [2.732, 2.174, 8.218], [8.464, 8.899, 3.587], [5.277, 10.362, 7.721], [0.073, 9.428, 10.09], [10.388, 10.435, 4.76], [3.955, 1.191, 3.008], [9.921, 5.115, 10.261], [7.134, 1.316, 6.73], [5.272, 2.766, 8.414], [5.449, 9.254, 10.649], [7.195, 4.632, 0.718], [1.045, 0.233, 3.123], [3.559, 3.222, 1.848], [3.496, 7.838, 6.858], [2.464, 7.492, 4.171], [11.173, 8.953, 7.494], [2.952, 5.794, 2.14], [10.298, 6.261, 7.118], [8.37, 9.832, 6.781], [6.786, 4.287, 5.994], [3.045, 8.396, 9.765], [4.117, 0.339, 10.179], [8.517, 2.984, 10.251], [6.099, 8.721, 5.342], [1.295, 4.605, 0.131], [0.607, 4.013, 7.715], [3.932, 5.856, 10.635], [3.865, 9.894, 4.387], [9.884, 8.815, 1.068], [9.235, 0.376, 10.042], [2.12, 1.614, 5.071], [0.146, 1.127, 6.767], [1.328, 9.48, 1.366], [7.593, 6.31, 4.872], [9.791, 7.944, 5.423], [2.078, 0.79, 0.796], [7.373, 5.316, 9.423], [8.538, 1.779, 1.553], [1.556, 3.602, 3.621], [5.052, 6.851, 4.272], [4.671, 2.412, 5.461]], "Si": [[7.593, 6.111, 1.218], [1.004, 11.065, 1.542], [6.108, 9.672, 0.904], [0.156, 8.393, 1.624], [8.665, 4.352, 9.419], [3.777, 3.231, 8.905], [9.988, 8.972, 4.199]], "Ta": [[6.898, 7.887, 3.821], [9.389, 8.361, 7.232], [8.81, 5.354, 6.259], [4.235, 9.981, 9.25], [9.324, 9.863, 10.768], [1.98, 5.655, 3.87], [7.108, 2.9, 1.423], [3.231, 2.676, 3.967], [5.985, 2.704, 6.691], [10.763, 5.341, 0.8], [1.308, 8.885, 8.868], [0.326, 0.836, 4.785], [3.929, 8.181, 5.11], [0.865, 2.26, 8.087], [3.065, 4.712, 0.634]]}}, "structure_relaxed_by_dft": {"cubic_cell_side_angstrom": 11.009, "positions_angstrom": {"Al": [[4.935, 10.436, 3.009], [10.699, 3.664, 3.588], [0.721, 5.522, 7.323]], "Hf": [[3.904, 1.295, 0.715], [9.783, 1.978, 0.123], [3.508, 6.561, 8.74], [6.855, 7.5, 9.177], [5.856, 4.922, 4.06], [6.626, 10.538, 5.873]], "O": [[6.285, 10.928, 4.031], [1.464, 5.404, 5.747], [5.349, 6.857, 8.2], [0.253, 1.959, 9.709], [10.939, 8.018, 3.15], [5.846, 1.771, 0.482], [0.285, 5.357, 3.025], [10.47, 0.161, 0.854], [6.401, 3.384, 2.977], [9.635, 4.444, 4.987], [10.363, 3.431, 1.748], [10.301, 2.046, 4.23], [7.796, 7.019, 7.334], [2.256, 10.406, 8.191], [5.892, 8.76, 2.354], [8.778, 5.774, 1.247], [1.429, 6.768, 8.411], [6.627, 7.49, 0.311], [8.599, 8.745, 9.092], [7.467, 9.92, 0.442], [8.372, 4.236, 7.87], [4.841, 10.37, 1.146], [3.828, 4.343, 4.343], [3.647, 3.098, 10.402], [0.516, 6.86, 0.817], [6.592, 6.226, 2.523], [3.312, 4.647, 8.187], [2.792, 2.114, 8.07], [8.37, 8.714, 3.541], [5.195, 10.435, 7.301], [0.032, 9.376, 9.835], [10.388, 10.057, 4.698], [3.992, 0.967, 2.866], [10.089, 4.759, 10.096], [7.266, 1.356, 6.564], [5.293, 2.906, 8.318], [5.568, 9.1, 9.957], [6.291, 4.704, 0.629], [1.038, 0.332, 2.988], [3.555, 3.079, 1.901], [3.327, 8.112, 6.97], [2.4, 7.317, 4.314], [0.092, 8.826, 7.197], [3.02, 5.703, 2.26], [10.079, 6.151, 7.288], [8.345, 9.702, 6.472], [6.718, 4.263, 5.851], [3.053, 8.47, 9.574], [4.175, 0.488, 9.81], [8.171, 3.236, 10.431], [5.984, 8.597, 5.37], [1.365, 4.457, 0.321], [0.511, 3.796, 7.641], [3.853, 5.927, 10.584], [3.817, 9.681, 4.202], [9.697, 8.665, 1.001], [8.938, 0.612, 9.922], [2.202, 1.365, 5.059], [0.132, 0.938, 6.717], [1.292, 9.321, 1.33], [7.5, 6.218, 4.759], [9.634, 7.561, 5.38], [2.01, 0.757, 0.592], [7.705, 5.827, 9.906], [8.394, 1.817, 1.582], [1.573, 3.418, 3.696], [4.942, 6.735, 4.326], [4.755, 2.217, 5.374]], "Si": [[7.165, 6.043, 0.937], [0.982, 10.908, 1.444], [6.005, 9.213, 0.647], [0.129, 8.227, 1.562], [8.576, 4.517, 9.467], [3.751, 3.217, 8.783], [9.875, 8.619, 4.174]], "Ta": [[6.752, 7.795, 3.795], [9.276, 8.282, 7.183], [8.627, 5.385, 6.201], [4.116, 10.035, 8.793], [9.186, 9.915, 10.63], [2.009, 5.456, 3.958], [6.979, 2.94, 1.192], [3.286, 2.429, 3.923], [6.031, 2.678, 6.613], [10.622, 5.186, 0.923], [1.301, 8.822, 8.648], [0.362, 0.693, 4.763], [3.858, 8.122, 5.167], [0.912, 2.06, 8.01], [3.137, 4.638, 0.735]]}}, "run_times": ["melt and quench on the learned potential PET-MAD-S 1.6 (with VASP's single points, to correct its pressure), 6 runs (99 to 103 atoms): 3,544 to 5,161 s each on 4 vCPUs (Intel Xeon).", "r²SCAN+rVV10 relaxation in VASP, 6 runs (99 to 103 atoms): 296 to 1,775 s each on 16 vCPUs (AMD EPYC, Intel Xeon).", "r²SCAN response to a field in VASP, 4 runs (99 to 102 atoms): 954 to 1,862 s each on 16 vCPUs (AMD EPYC, Intel Xeon).", "r²SCAN+rVV10 force constants in VASP, 4 runs (99 to 102 atoms): 458 to 852 s each on 16 vCPUs (AMD EPYC, Intel Xeon).", "r²SCAN+rVV10 elastic constants in VASP, 6 runs (99 to 103 atoms): 681 to 1,559 s each on 16 vCPUs (AMD EPYC, Intel Xeon).", "HSE06 levels in VASP, 4 runs (99 to 102 atoms): 115 to 239 s each on 16 vCPUs (AMD EPYC, Intel Xeon).", "r²SCAN optical spectrum in VASP, 4 runs (99 to 102 atoms): 437 to 1,043 s each on 16 vCPUs (AMD EPYC, Intel Xeon)."]}